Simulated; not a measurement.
{"formula": "Ag2CdGeS4", "space_group": "Pmn2_1", "property": "second-order optical susceptibility", "method": {"name": "r²SCAN perturbation theory to third order, for the electrons at low frequency with the ions held", "program": "The DFT code, with our own scripts for the figures over directions", "known_error": "In our tests on CdTe, ZnGeP₂, GaAs and ZnO, whose gaps in r²SCAN are under 1.5 eV, the largest entries were 1.2, 1.2, 1.35 and 3.2 times those measured with infrared light (ZnO's by Zu et al., arXiv:2304.14532), and a smaller entry was far rougher."}, "notes": ["The response has local fields but no excitons, and keeps r²SCAN's own gap, which is about 1.1 eV on its k-mesh, though a mesh can miss the band edges.", "d is half of χ⁽²⁾, in Voigt's notation with x, y and z along a, b and c. Symmetry, and Kleinman's at low frequency, gives the entries that aren't listed, and all change sign in the inverted crystal.", "A powder's d is Kurtz and Perry's root mean square over orientations, which ignores phase matching. The largest d is a size, without its sign.", "Miller's ratio is the powder's d over the cube of the mean linear susceptibility.", "The remaining notes are on the crystal's structure and ground state.", "r²SCAN puts Cu's and Ag's filled d levels too high, so such a compound's gap is typically 0.6 to 1.1 eV too narrow, and can close."], "caution": "Some of these results are doubtful; see the notes after them.", "values": {"powder_d_pm_per_V": 12.7, "largest_d_with_pump_and_harmonic_polarised_alike_pm_per_V": 29.6, "light_polarised_for_that_d": "along c", "d_pm_per_V": {"d33": 29.6, "d32": -10.1, "d31": -0.85}, "refractive_indices_for_light_polarised": {"along a": 2.46, "along b": 2.512, "along c": 2.549}, "miller_ratio_pm_per_V": 0.086}, "structure": {"cell": {"a": 7.785, "b": 7.102, "c": 6.654}, "sites": [["Ag", "4b", 0.2411, 0.1729, 0], ["Cd", "2a", 0, 0.3583, 0.4805], ["Ge", "2a", 0, 0.6739, 0.9847], ["S", "2a", 0, 0.3818, 0.8652], ["S", "2a", 0, 0.6802, 0.3191], ["S", "4b", 0.2318, 0.8313, 0.8779]], "relaxed_in": "r²SCAN", "starting_structure": "a calculated one from the Materials Project"}, "ground_state": {"method": "r²SCAN", "program": "dft", "energy_above_hull_meV_per_atom": 0, "magnetic_order": "none"}, "notes_on_the_results": {"notes": ["The k-points, the basis and the real-space grids leave an error of up to about 10% of the largest entry of χ⁽²⁾. That is the program's own bound, whose part from the k-points was 2 to 25 times the true error in our tests."]}, "run_times": {"this_property": ["r²SCAN DFPT Raman tensors and χ⁽²⁾ with their ground state (16 atoms, 48 k-points, 8×8×8 k-mesh for the field's response in a reduced basis): 76 min on 16 vCPUs (AMD EPYC)."]}}